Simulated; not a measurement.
{"series": "Exchange of hydroxide, oxide or water for HF, to give W(VI) with 1 × fluoride, at a net charge of q", "what_changes": "the net charge q, by protons", "about": "These values are gathered from the members' own records, and the series may have further members that aren't given here. A pair of members is compared in the methods that have both. The methods disagree on it if two put it in opposite orders, each by more than any stated margin, and it's otherwise too close to tell if one is within that margin. Signs are counted likewise. A percentage is null where the mean size is within the margin. Agreement between methods doesn't show that they're right.", "quantities": [{"quantity": "log₁₀ K of exchange, with 12 outer waters", "methods_and_checks": ["Single points in def2-TZVPD and SMD water, with any CCSD(T) in a local approximation (DLPNO) and near its basis limit, on B3LYP-D4's structures and vibrations of the lowest forms that a learned potential proposed, at 25 °C. Any CCSD(T) has ωB97M-V's outer waters. All methods share their arrangements, which scatter by about 6 kJ/mol a solute, so small differences between members may be chance. We found too few measured constants of this sort to check it. As a rough guide, this is the check of our binding constants. Against 553 binding constants that were measured, or follow from measured constants, ωB97M-V's values with 12 outer waters were 2.5 powers of ten off on average (50% of their mean size), with a mean error of +1.8.", "The local approximation can err more for a metal's oxo ions than for other species. On seven such reactions it was within 0.04 eV of canonical CCSD(T) for four, and off by 1.0, 2.2 and 2.3 powers of ten for the rest, the last being for HMnO₄'s pKa with no outer waters, which it puts at −2.0 against the canonical −4.3 (about 50% off)."], "members": [{"member": "q = 0", "note": "[WO₂(OH)₂(H₂O)₂] + HF ⇌ [WO₂F(OH)(H₂O)₂] + H₂O.", "ωB97M-V": 3.1, "PBE0-D3(BJ)": 2.3, "r²SCAN-D4": 1.7, "CCSD(T)": 2.7}, {"member": "q = −1", "note": "[WO₃(OH)]⁻ + HF + H₂O ⇌ [WO₂F(OH)₂(H₂O)]⁻.", "ωB97M-V": 6.8, "PBE0-D3(BJ)": 2.2, "r²SCAN-D4": 5.8, "CCSD(T)": 4.1}, {"member": "q = −2", "note": "[WO₄]²⁻ + HF ⇌ [WO₃F(OH)]²⁻.", "ωB97M-V": 1.3, "PBE0-D3(BJ)": -1.8, "r²SCAN-D4": -0.4, "CCSD(T)": -0.3}], "agreement": {"margin": 0.5, "all methods": {"on_each_member's_sign": {"agree": 2, "disagree": 1}, "on_each_pair's_order": {"agree": 2, "disagree": 0, "too_close_to_tell": 1}}, "PBE0-D3(BJ) against ωB97M-V": {"on_each_member's_sign": {"agree": 2, "disagree": 1}, "on_each_pair's_order": {"agree": 2, "disagree": 0, "too_close_to_tell": 1}, "mean_difference": -2.83, "mean_absolute_difference_as_percent_of_the_mean_size": 75.9, "mean_absolute_difference_in_changes_between_members_as_percent_of_their_mean_size": 69.1}, "r²SCAN-D4 against ωB97M-V": {"on_each_member's_sign": {"agree": 2, "disagree": 0, "too_close_to_tell": 1}, "on_each_pair's_order": {"agree": 3, "disagree": 0}, "mean_difference": -1.37, "mean_absolute_difference_as_percent_of_the_mean_size": 36.6, "mean_absolute_difference_in_changes_between_members_as_percent_of_their_mean_size": 12.7}, "CCSD(T) against ωB97M-V": {"on_each_member's_sign": {"agree": 2, "disagree": 0, "too_close_to_tell": 1}, "on_each_pair's_order": {"agree": 3, "disagree": 0}, "mean_difference": -1.57, "mean_absolute_difference_as_percent_of_the_mean_size": 42.0, "mean_absolute_difference_in_changes_between_members_as_percent_of_their_mean_size": 41.8}}}, {"quantity": "log₁₀ K of exchange, with no outer waters", "methods_and_checks": ["Single points in def2-TZVPD and SMD water, with any CCSD(T) in a local approximation (DLPNO) and near its basis limit, on B3LYP-D4's structures and vibrations of the lowest forms that a learned potential proposed, at 25 °C. Each species' form was chosen by ωB97M-V, allowing for outer waters, and so needn't be its lowest without them, or in another method. We found too few measured constants of this sort to check it. As a rough guide, this is the check of our binding constants. Against 553 binding constants that were measured, or follow from measured constants, ωB97M-V's values with no outer waters were 9.3 powers of ten off on average (185% of their mean size), with a mean error of +9.3.", "The local approximation can err more for a metal's oxo ions than for other species. On seven such reactions it was within 0.04 eV of canonical CCSD(T) for four, and off by 1.0, 2.2 and 2.3 powers of ten for the rest, the last being for HMnO₄'s pKa with no outer waters, which it puts at −2.0 against the canonical −4.3 (about 50% off)."], "members": [{"member": "q = 0", "note": "[WO₂(OH)₂(H₂O)₂] + HF ⇌ [WO₂F(OH)(H₂O)₂] + H₂O.", "ωB97M-V": 7.1, "PBE0-D3(BJ)": 6.7, "r²SCAN-D4": 7.5, "LC-ωPBE-D3(BJ)": 7.4, "CCSD(T)": 6.7}, {"member": "q = −1", "note": "[WO₃(OH)]⁻ + HF + H₂O ⇌ [WO₂F(OH)₂(H₂O)]⁻.", "ωB97M-V": 5.6, "PBE0-D3(BJ)": 3.5, "r²SCAN-D4": 6.5, "LC-ωPBE-D3(BJ)": 5.2, "CCSD(T)": 3.0}, {"member": "q = −2", "note": "[WO₄]²⁻ + HF ⇌ [WO₃F(OH)]²⁻.", "ωB97M-V": 4.7, "PBE0-D3(BJ)": 3.6, "r²SCAN-D4": 5.5, "LC-ωPBE-D3(BJ)": 4.6, "CCSD(T)": 3.1}], "agreement": {"margin": 0.5, "all methods": {"on_each_member's_sign": {"agree": 3, "disagree": 0}, "on_each_pair's_order": {"agree": 2, "disagree": 0, "too_close_to_tell": 1}}, "PBE0-D3(BJ) against ωB97M-V": {"on_each_member's_sign": {"agree": 3, "disagree": 0}, "on_each_pair's_order": {"agree": 2, "disagree": 0, "too_close_to_tell": 1}, "mean_difference": -1.2, "mean_absolute_difference_as_percent_of_the_mean_size": 20.7, "mean_absolute_difference_in_changes_between_members_as_percent_of_their_mean_size": 70.8}, "r²SCAN-D4 against ωB97M-V": {"on_each_member's_sign": {"agree": 3, "disagree": 0}, "on_each_pair's_order": {"agree": 3, "disagree": 0}, "mean_difference": 0.7, "mean_absolute_difference_as_percent_of_the_mean_size": 12.1, "mean_absolute_difference_in_changes_between_members_as_percent_of_their_mean_size": 20.8}, "LC-ωPBE-D3(BJ) against ωB97M-V": {"on_each_member's_sign": {"agree": 3, "disagree": 0}, "on_each_pair's_order": {"agree": 3, "disagree": 0}, "mean_difference": -0.0667, "mean_absolute_difference_as_percent_of_the_mean_size": 4.6, "mean_absolute_difference_in_changes_between_members_as_percent_of_their_mean_size": 29.2}, "CCSD(T) against ωB97M-V": {"on_each_member's_sign": {"agree": 3, "disagree": 0}, "on_each_pair's_order": {"agree": 2, "disagree": 0, "too_close_to_tell": 1}, "mean_difference": -1.53, "mean_absolute_difference_as_percent_of_the_mean_size": 26.4, "mean_absolute_difference_in_changes_between_members_as_percent_of_their_mean_size": 91.7}}}, {"quantity": "the product's shortest bond from the centre to that ligand, in Å", "methods_and_checks": ["B3LYP-D4 in C-PCM water, with no outer waters. Each species' form was chosen by ωB97M-V, allowing for outer waters, and so needn't be its lowest without them, or in another method."], "members": [{"member": "q = 0", "note": "In [WO₂F(OH)(H₂O)₂].", "B3LYP-D4": 1.933}, {"member": "q = −1", "note": "In [WO₂F(OH)₂(H₂O)]⁻.", "B3LYP-D4": 2.038}, {"member": "q = −2", "note": "In [WO₃F(OH)]²⁻.", "B3LYP-D4": 2.105}]}]}